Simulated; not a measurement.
{"formula": "Ag6SiO4(SeO4)", "space_group": "I4_1/amd", "property": "lattice thermal conductivity", "of": {"temperature_K": 600}, "method": {"name": "the phonons' Boltzmann equation with three-phonon, four-phonon and isotope scattering but none by electrons, and wave-like tunnelling between branches, on forces from r²SCAN", "program": "The DFT code, phono3py 4.13 and FourPhonon 1.3, with our own scripts for the force constants", "known_error": "In our tests near 300 K, some in PBEsol, crystals that were too anharmonic for this method or had imaginary modes came out at 0.3 to 4 times the measured value."}, "notes": ["The crystal is taken as perfectly ordered, and any mixing of its elements on one kind of site, as in a solid solution, would usually lower the conductivity, and greatly if their masses differ widely.", "In r²SCAN the crystal has no gap, or one of under 0.1 eV. Heat that electrons carry, which is most of a good metal's, is left out, and so is their scattering of phonons. In our test, InAs, InSb and black phosphorus, whose calculated gaps are under 0.1 eV, came within 13% of their measured conductivities. Cu, TiC and θ-TaN came within 15% of the lattice's part in published calculations that have that scattering, but W was 4 times as high. Al was about 2 to 3.5 times as high as published even without it. TiN, HfN, TaC and NbC, which were checked for their high values, were 4 to 9 times as high as published lattice parts.", "An element's sites are numbered in the order in which the structure lists them.", "The supercells' electrons are smeared by 0.2 eV, which weakens any anomaly that comes from the Fermi surface.", "Wavevectors q are in the reciprocal axes of the conventional cell.", "The remaining notes are on the crystal's structure and ground state.", "r²SCAN puts Cu's and Ag's filled d levels too high, so such a compound's gap is typically 0.8 to 1.5 eV too narrow, and can close."], "caution": "Some of these results are doubtful; see the notes after them.", "values": {"conductivity_W_per_m_K": null}, "structure": {"origin_choice": 2, "cell": {"a": 7.024, "c": 18.122}, "sites": [["Ag", "8e", 0, 0.25, 0.111], ["Ag", "16f", 0.2022, 0, 0], ["Si", "4a", 0, 0.75, 0.125], ["Se", "4b", 0, 0.25, 0.375], ["O", "16h", 0, 0.057, 0.4268], ["O", "16h", 0, 0.0577, 0.8231]], "relaxed_in": "r²SCAN", "starting_structure": "a guess, made by putting other elements into another crystal's structure, and relaxing or resizing it with learned potentials"}, "ground_state": {"method": "r²SCAN", "program": "dft", "energy_above_hull_meV_per_atom": 0, "magnetic_order": "none"}, "notes_on_the_results": {"notes": ["The conductivity isn't settled, since at 600 K the calculated widths of its phonons are on average 13.5% of their frequencies, and we trust this perturbation theory only up to 8%. Without four-phonon scattering, whose calculated rates are unsure once they are so high, the mean width would be 7.4%. The fitted force constants give no imaginary phonon.", "The solution itself came to 0.84 W/(m K), as a mean over directions. That and the figures below may be far off, and count as no values. In our tests, crystals that were too anharmonic mostly came out at 0.4 to 0.9 times their measured conductivities, but CuI at 4 times. The force constants were fitted to the forces in 46 randomly displaced supercells, without the long-range forces of Born charges, which need a gap.", "By direction, the solution came to 0.83 W/(m K) in the plane of a and b, and 0.88 along c.", "The heat capacity is 2.76 MJ/(m³ K). In displacements as large as classical thermal motion's, the cubic forces are 26% of the harmonic ones. The strongest bonds set that figure, which says little of a loosely held atom. Over all the modes, most of which carry little heat, the phonons' widths are on average 13.5% of their frequencies, and would be 7.4% without four-phonon scattering. Four-phonon collisions make 25% of the scattering of those that carry the heat.", "Half of the heat is carried by phonons below 36 cm⁻¹, and nine tenths below 275, in a spectrum that reaches 886 and whose widest gap runs from 504 to 791. Half is carried by free paths of over 5.1 nm, in modes that hold 0.64% of the heat capacity. Half is carried by phonons that are faster than 1.8 km/s, and half by those that live longer than 2.4 ps. These medians follow whichever modes still carry the heat, so more scattering can raise them.", "By frequency, in steps of 50 cm⁻¹ from zero, the shares of the heat are 67, 11, 6, 2, 1, 6 and 3%, with 3% above 350. By branch, counted from the lowest at each wavevector, the first 6 carry 27, 21, 18, 4, 1 and 1%, and the other 90 together 29%.", "These are the 8 modes with the largest shares of the heat on this mesh of 150 wavevectors, each with its number of equivalent wavevectors, its frequency, speed and lifetime, and their joint share: branch 3 at q = (0, 0, 1/3), ×2, 25 cm⁻¹, 4.0 km/s, 10 ps, 6.4%; branch 1 at q = (1/5, 0, 0), ×4, 19 cm⁻¹, 1.9 km/s, 10 ps, 6.0%; branch 1 at q = (1/5, 0, 1/3), ×8, 19 cm⁻¹, 1.8 km/s, 8.0 ps, 5.9%; branch 3 at q = (1/5, 0, 0), ×4, 36 cm⁻¹, 3.5 km/s, 3.0 ps, 5.7%; branch 2 at q = (1/5, 0, 1/3), ×8, 23 cm⁻¹, 1.9 km/s, 5.5 ps, 4.9%; branch 3 at q = (1/5, 0, 1/3), ×8, 45 cm⁻¹, 3.3 km/s, 1.8 ps, 4.7%; branch 2 at q = (1/5, 1/5, 1/3), ×8, 27 cm⁻¹, 1.9 km/s, 3.9 ps, 2.8%; branch 2 at q = (1/5, 0, 0), ×4, 20 cm⁻¹, 2.1 km/s, 4.2 ps, 2.8%. The modes nearest Γ also stand for the longer waves that the mesh misses, so their shares, and those of the lowest frequencies, depend on the mesh. The four-phonon rates are sampled at random, so the lifetime and share of a mode that is scattered mostly that way can be far off.", "It would be 19% higher without four-phonon scattering, the same with one isotope of each element, and the same by relaxation times. Tunnelling between modes gives 59% of it, or 0.50 W/(m K), which is left out of the shares of the heat above. Our own correction for the longest sound waves, which phono3py's mesh samples poorly, gives 7% of the conductivity. In grains of 100 nm, whose walls scatter every phonon, it is 0.82 W/(m K), or 98% as much. Of the heat in those grains, tunnelling aside, half is carried below 37 cm⁻¹ and nine tenths below 278, and the lowest three branches carry 63%. With the bulk crystal's tunnelling, the conductivity within such a grain is 0.80 W/(m K) along a, 0.80 along b and 0.85 along c. Tunnelling isn't calculated again for the mean values without four-phonon scattering, with one isotope of each element and in grains, but is held at 0.50 W/(m K).", "By the fitted force constants, the lowest optical mode at Γ is 42 cm⁻¹, moving the atoms mostly perpendicular to c, with 89% of its kinetic energy on Ag (89% on Ag2) and 11% on O; and the lowest mode of the waves that double the cell, at the zone-boundary point q = (0, 0, 1), is 34 cm⁻¹, moving the atoms mostly perpendicular to c, with 74% of its kinetic energy on Ag (46% on Ag2 and 28% on Ag1) and 17% on O. Under 40 cm⁻¹ the fit can be off by tens of cm⁻¹, and can hide a weak instability.", "At 600 K its phonons are strongly damped. Heat then also shifts their frequencies, which is left out, and can change the value by a third or more.", "A separate calculation of its harmonic spectrum, by frozen waves, found no imaginary mode at its own wavevectors."]}, "run_times": {"this_property": ["Drawing of randomly displaced supercells: 3 s on 4 vCPUs (Intel Xeon).", "r²SCAN single point, 50 runs: from 72 s (96 atoms, 18 k-points) to 6.3 min (160 atoms, 12 k-points) on 16 vCPUs, summing to 2.2 h.", "phono3py and FourPhonon, phonon Boltzmann transport with three-phonon scattering and randomly sampled four-phonon processes, after a fit of force constants to given forces (32 atoms, 150 three-phonon q-points): 4.6 min on 16 vCPUs (AMD EPYC).", "Together these used 36 vCPU-hours."]}}